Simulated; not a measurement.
{"formula": "LiAc3Cr2O9", "space_group": "C2", "property": "band gap", "method": {"name": "HSE06, without phonons or spin–orbit coupling, but for the values that name the coupling", "program": "dft", "known_error": "In our tests on 44 magnetic insulators of 3d metals, HSE06 missed the measured gap, mostly an edge of absorption, by 0.7 eV on average, and was usually too wide."}, "notes": ["Whether the gap is direct is judged in the zone of the magnetic cell, which is twice as large as the crystal's primitive cell and folds its bands.", "Excitations within a partly filled d shell can absorb light far below this gap.", "That is with the moments along c, and is only an estimate, since a magnet's band edges may be other states in the two methods.", "The remaining notes are on the crystal's structure and ground state.", "r²SCAN+U can choose the wrong magnetic order, or give one to a crystal that really has none.", "With a U, an order of the d orbitals can distort a crystal far more than it really does."], "values": {"band_gap_eV": 2.6, "gap_type": "indirect, but nearly direct", "least_direct_gap_eV": 2.62, "band_gap_with_spin_orbit_eV": 2.57, "sizes_of_the_largest_moments_within_atomic_spheres_μB": {"Cr": 1.61}}, "structure": {"cell": {"a": 9.53, "b": 5.569, "c": 6.799, "beta": 90.92}, "sites": [["Li", "2a", 0, 0, 0], ["Cr", "4c", 0.1685, 0.5007, 0.6728], ["Ac", "2b", 0, 0.9976, 0.5], ["Ac", "4c", 0.1656, 0.5054, 0.1595], ["O", "2b", 0, 0.4964, 0.5], ["O", "4c", 0.0869, 0.27, 0.8243], ["O", "4c", 0.0885, 0.748, 0.826], ["O", "4c", 0.172, 0.012, 0.1794], ["O", "4c", 0.2453, 0.7381, 0.4917]], "relaxed_in": "r²SCAN+U (U = 1 eV on Cr)", "starting_structure": "a calculated one from the Alexandria database"}, "ground_state": {"method": "r²SCAN+U", "program": "dft", "energy_above_hull_meV_per_atom": 0, "band_gap_eV": 0.97, "band_gap_with_spin_orbit_eV": 0.94, "magnetic_order": "antiferromagnetic"}, "notes_on_the_results": {"notes": ["The gap with spin–orbit coupling is HSE06's, less the 0.03 eV that the coupling takes from the gap in r²SCAN+U on this structure.", "The remaining notes are on the crystal's structure and ground state.", "The crystal's relaxation began in space group P-3m1 with 15 atoms in the primitive cell, and didn't keep that symmetry."]}, "run_times": {"this_property": ["HSE06 single point with band energies (30 atoms, 12 k-points, bands at 3 k-points, spin-polarised): 88 s on 32 vCPUs (AMD EPYC)."]}}